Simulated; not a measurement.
{"formula": "Ca2Si5N8", "space_group": "Cc", "property": "electric field gradients and quadrupole couplings", "method": {"name": "r²SCAN", "program": "dft", "known_error": "In our tests on 74 crystals, 83 quadrupole couplings of various elements lay typically 10% from the measured ones, and within 25% four times in five, though small ones can be far off."}, "notes": ["The gradients are for atoms at rest. Vzz is the tensor's principal value of largest size. A coupling is the size of eQVzz/h, for the isotope's tabulated quadrupole moment Q (Stone, IAEA, INDC(NDS)-0833, 2021). A site's number counts its element's sites in the structure's order.", "The remaining notes are on the crystal's structure and ground state.", "The gap in r²SCAN is typically 20 to 30% too narrow, by our tests."], "caution": "Some of these results are doubtful; see the notes after them.", "structure": {"cell": {"a": 14.339, "b": 5.6, "c": 9.678, "beta": 112}, "sites": [["Ca", "4a", 0, 0.2361, 0], ["Ca", "4a", 0.1093, 0.2465, 0.6957], ["Si", "4a", 0.0571, 0.1942, 0.3511], ["Si", "4a", 0.2538, 0.0034, 0.0609], ["Si", "4a", 0.2551, 0.2904, 0.3158], ["Si", "4a", 0.3549, 0.4976, 0.124], ["Si", "4a", 0.3618, 0.208, 0.866], ["N", "4a", 0.1283, 0.01, 0.4946], ["N", "4a", 0.1306, 0.3437, 0.271], ["N", "4a", 0.2948, 0.2581, 0.1675], ["N", "4a", 0.2949, 0.0169, 0.4137], ["N", "4a", 0.3028, 0.2475, 0.6736], ["N", "4a", 0.3331, 0.486, 0.9328], ["N", "4a", 0.4803, 0.4969, 0.7156], ["N", "4a", 0.4861, 0.1395, 0.9276]], "relaxed_in": "r²SCAN", "starting_structure": "a calculated one from the Materials Project"}, "values": {"sites": {"Ca1": {"Vzz_1e21_V_per_m2": -4.11, "asymmetry": 0.54, "isotope": "43Ca", "quadrupole_coupling_size_MHz": 4.05, "highest_NQR_line_MHz": 0.842}, "Ca2": {"Vzz_1e21_V_per_m2": -4.59, "asymmetry": 0.77, "isotope": "43Ca", "quadrupole_coupling_size_MHz": 4.53, "highest_NQR_line_MHz": 0.91}, "Si1": {"Vzz_1e21_V_per_m2": 1.25, "asymmetry": 0.92}, "Si2": {"Vzz_1e21_V_per_m2": -2.84, "asymmetry": 0.38}, "Si3": {"Vzz_1e21_V_per_m2": -3.69, "asymmetry": 0.37}, "Si4": {"Vzz_1e21_V_per_m2": -3.03, "asymmetry": 0.19}, "Si5": {"Vzz_1e21_V_per_m2": -3.56, "asymmetry": 0.3}, "N1": {"Vzz_1e21_V_per_m2": 1.74, "asymmetry": 0.26, "Vzz_axis": "at 37° to its shortest bond (to Si)", "isotope": "14N", "quadrupole_coupling_size_MHz": 0.861, "highest_NQR_line_MHz": 0.701}, "N2": {"Vzz_1e21_V_per_m2": 2.75, "asymmetry": 0.48, "Vzz_axis": "at 22° to its shortest bond (to Si)", "isotope": "14N", "quadrupole_coupling_size_MHz": 1.36, "highest_NQR_line_MHz": 1.18}, "N3": {"Vzz_1e21_V_per_m2": -4.27, "asymmetry": 0.1, "Vzz_axis": "at 85° to its shortest bond (to Si)", "isotope": "14N", "quadrupole_coupling_size_MHz": 2.11, "highest_NQR_line_MHz": 1.63}, "N4": {"Vzz_1e21_V_per_m2": -3.32, "asymmetry": 0.5, "Vzz_axis": "at 86° to its shortest bond (to Si)", "isotope": "14N", "quadrupole_coupling_size_MHz": 1.64, "highest_NQR_line_MHz": 1.44}, "N5": {"Vzz_1e21_V_per_m2": -3.69, "asymmetry": 0.11, "Vzz_axis": "at 82° to its shortest bond (to Si)", "isotope": "14N", "quadrupole_coupling_size_MHz": 1.82, "highest_NQR_line_MHz": 1.42}, "N6": {"Vzz_1e21_V_per_m2": -3.93, "asymmetry": 0.31, "Vzz_axis": "at 89° to its shortest bond (to Si)", "isotope": "14N", "quadrupole_coupling_size_MHz": 1.94, "highest_NQR_line_MHz": 1.61}, "N7": {"Vzz_1e21_V_per_m2": 1.82, "asymmetry": 0.42, "Vzz_axis": "at 28° to its shortest bond (to Si)", "isotope": "14N", "quadrupole_coupling_size_MHz": 0.898, "highest_NQR_line_MHz": 0.768}, "N8": {"Vzz_1e21_V_per_m2": 2.46, "asymmetry": 0.6, "Vzz_axis": "at 28° to its shortest bond (to Si)", "isotope": "14N", "quadrupole_coupling_size_MHz": 1.22, "highest_NQR_line_MHz": 1.1}}}, "ground_state": {"method": "r²SCAN", "program": "dft", "energy_above_hull_meV_per_atom": 0, "magnetic_order": "none"}, "notes_on_the_results": {"notes": ["By Löwdin's projections, N3's p orbital along the axis of Vzz holds 1.70 electrons, and the two across it 1.47 each on average; N5's p orbital along the axis of Vzz holds 1.68 electrons, and the two across it 1.47 each on average; N6's p orbital along the axis of Vzz holds 1.67 electrons, and the two across it 1.46 each on average. These counts move charge from anions to cations, so they compare only between sites with like neighbours, and to about 0.03 electron. They can explain a change of tens of percent in a gradient, but no smaller one.", "Where the asymmetry is near 1, Vzz's sign and axis say little."]}, "run_times": {"this_property": ["r²SCAN single point with electric field gradients (30 atoms, 108 k-points): 14 s on 16 vCPUs (Intel Xeon).", "r²SCAN single point (30 atoms, 108 k-points): 16 s on 16 vCPUs (AMD EPYC).", "Together these used 8.0 vCPU-minutes."]}}